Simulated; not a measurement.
{"property": "XPS core-level shifts at a defect", "host": "monoclinic HfO₂", "formula": "HfO2", "space_group": "P2_1/c", "defect": "S on a site of O next to S on a site of O", "symbol": "S_O–S_O(0)", "charge": 0, "series": ["Core-level shifts of S in monoclinic HfO₂", "Core-level shifts of the host's atoms around a guest on a site of O next to S on a site of O in monoclinic HfO₂"], "method": "Every value is calculated by DFT, and not measured, in the plane-wave PAW program VASP 6.6.1. The cell has 144 sites, on a lattice from r²SCAN in our DFT code, with one mean-value k-point, a cutoff of 410 eV and the PAW files Hf_sv_GW, O and S_GW. The start is the lowest state of this charge in an earlier search of many sites, shapes and spins, in r²SCAN and HSE06. Its relaxation is in the meta-GGA r²SCAN, as a closed shell. That state's bonds, charges and core levels are used to choose at most three atoms, within 5.5 Å of the defect. On that structure, r²SCAN, the screened hybrid HSE06 and the GGA PBEsol give each one's binding energy as the difference of two total energies (ΔSCF), without and with a whole core hole. Its electron leaves the cell, the valence electrons relax, and the atoms and the other core electrons are held. The hole has no spin, and there is no spin–orbit coupling. Such an energy holds a constant of the PAW file, so only its shift is given, from a reference in the same supercell. Our own code aligns each cell with the perfect one by its far atoms' core levels, and takes out the potential of a charged defect's images, as Kumagai and Oba's point charges (Phys. Rev. B 89, 195205) in the crystal's calculated static permittivity. Bader charges are from critic2, with the smooth valence density summed in the whole density's basins, so they can differ from all-electron ones. The warm-ups start from neutral atoms' density, which in a charged cell draws a harmless warning from VASP's mixer (BRMIX).", "definitions": "A positive shift is to a higher binding energy. It's that between two peaks of one sample, with one Fermi level, in the limit of few defects. A defect that moves the Fermi level also moves all the peaks together, which isn't counted. A charged defect's own potential is counted, with no screening by free carriers or by a nearby defect of the other sign. The initial-state part is from the Kohn–Sham core level in the ground state, and the screening part is the rest, which is negative where the electrons screen the hole better than at the reference. The final state is the one that an SCF with a closed shell reached, and there are no satellites, widths or intensities. Few atoms lie beside a dilute defect, so a shift doesn't show that its peak could be seen. A small v is a vacancy.", "lab_check": "This method missed its lab check, whose mark was a mean miss of 25%. On 36 shifts of a host's atom with one or two known bonds changed, r²SCAN's mean miss was 0.63 eV, or 56% of the measured shifts' mean size (59% in HSE06 and 52% in PBEsol). Of the 34 that were measured at 0.3 eV or more, it gave 33 the right sign and 1 almost no shift, but it gave the smaller shift of Si–H in silicon the wrong sign. All are lines of O, C, Si, Ge or As, so no metal's line was checked, and none was measured at a lone defect in a bulk crystal. They are of the same bond at a surface, at an interface or in a film, where its strain, screening and charge differ. Our shift was too large in 13 of the 14 where our defect was charged (mostly O–H), and too small in 15 of the 22 where it was neutral. On 6 shifts between two forms of a guest, mostly in heavily doped or implanted samples, r²SCAN's mean miss was 2.55 eV (89%), with every sign right. Most of that miss is from two shifts in SiO₂ between forms of opposite charge, which it made about 2.5 times too large.", "known_error": "In our tests in r²SCAN, a cell about twice as large moved 35 shifts at 16 charged defects by a mean 0.02 eV (1.5% of their mean size) and at most 0.08, and 12 shifts at 6 neutral ones by a mean 0.04 eV (6%) and at most 0.15, at a deep defect in silicon. A cutoff of 600 eV with harder PAW files for the light elements moved 20 shifts by a mean 0.01 eV (0.7%). Like atoms' core levels in the perfect cells differ by up to 0.04 eV, and mostly by under 0.01, so a shift of under 0.1 eV means little. Searching 61 defects again, with three times the random moves, found a lower state at 7 of their 183 stable charges (4%).", "notes": ["A list of an atom's neighbours stops at twelve or fourteen, and may skip mere contacts, so more atoms can lie within its range of lengths.", "In our tests on a few gas molecules, the frozen core of this PAW file for S made S 2p shifts about 6% larger than all-electron ΔSCF's in PySCF.", "In our tests on a few gas molecules, this PAW file for Hf, with its frozen core, made Hf 4f shifts from the HfO₂ molecule's line about 0.3 eV (19%) larger than all-electron ΔSCF's in PySCF."], "lines": [{"line": "S 2p", "atom": "S1", "which": "the defect's own S", "neighbours_in_r²SCAN": "5 Hf at 2.39 to 3.25 Å, 7 O at 2.72 to 3.02 Å and 1 S at 2.92 Å", "Bader_charge_in_r²SCAN_e": -1.12, "against": "the line of S_O(0) in the same crystal", "shift_eV": {"r²SCAN": 0.08, "HSE06": 0.09, "PBEsol": 0.08}, "agreement_between_methods": "The three methods agree that it's within 0.1 eV of zero. They span 0.01 eV.", "parts_in_r²SCAN_eV": {"initial_state": 0.15, "screening": -0.07}, "alignment_and_images_included_in_r²SCAN_eV": 0.08, "reference_sites_in_r²SCAN": [{"neighbours": "5 Hf at 2.37 to 3.18 Å and 8 O at 2.68 to 3.00 Å", "Bader_charge_e": -1.11}]}, {"line": "S 2p", "atom": "S2", "which": "the defect's own S", "neighbours_in_r²SCAN": "6 Hf at 2.42 to 3.24 Å, 7 O at 2.64 to 2.92 Å and 1 S at 2.92 Å", "Bader_charge_in_r²SCAN_e": -1.11, "against": "the line of S_O(0) in the same crystal", "shift_eV": {"r²SCAN": -0.1, "HSE06": -0.09, "PBEsol": -0.07}, "agreement_between_methods": "The three methods agree that it's within 0.1 eV of zero. They span 0.03 eV.", "parts_in_r²SCAN_eV": {"initial_state": 0.01, "screening": -0.11}, "alignment_and_images_included_in_r²SCAN_eV": 0.08, "reference_sites_in_r²SCAN": [{"neighbours": "5 Hf at 2.37 to 3.18 Å and 8 O at 2.68 to 3.00 Å", "Bader_charge_e": -1.11}]}, {"line": "Hf 4f", "atom": "Hf3", "which": "the Hf whose bonds the defect changes most, or one of several such, which is on or near a site of its own, 2.4 Å from the nearest part of the defect", "neighbours_in_r²SCAN": "5 O at 2.07 to 2.31 Å and 2 S at 2.39 to 2.43 Å", "Bader_charge_in_r²SCAN_e": 2.44, "against": "the line of Hf in the perfect crystal", "shift_eV": {"r²SCAN": -0.55, "HSE06": -0.56, "PBEsol": -0.53}, "agreement_between_methods": "The three methods agree on the sign. They span 0.03 eV, or 5% of their mean size.", "parts_in_r²SCAN_eV": {"initial_state": -0.25, "screening": -0.3}, "alignment_and_images_included_in_r²SCAN_eV": 0.15, "reference_sites_in_r²SCAN": [{"neighbours": "7 O at 2.04 to 2.25 Å", "Bader_charge_e": 2.65}]}], "structure_in_r²SCAN": {"shape": "One S lies 0.71 Å from a 3-fold site of O, with 4 Hf at 2.39 to 3.07 Å, 7 O at 2.72 to 3.02 Å and 1 S at 2.92 Å. One S lies 0.91 Å from a 3-fold site of O, with 4 Hf at 2.42 to 2.90 Å, 7 O at 2.64 to 2.92 Å and 1 S at 2.92 Å. Those two atoms are 2.92 Å apart. The site of O that holds S is of kind 2 of 2, which has 3 Hf at 2.04 to 2.14 Å in the perfect crystal. The site of O that holds S is of kind 2 of 2, which has 3 Hf at 2.04 to 2.14 Å in the perfect crystal.", "largest_force_eV_per_Å": 0.03, "triplet_above_the_closed_shell_at_this_structure_and_k_point_eV": 3.4, "nearest_and_most_shifted_atoms": {"columns": "atom, x, y and z (Å from the defect's middle), Bader charge (e), and initial-state shift (eV; Hf 4f, O 1s and S 2p) from its own site in the perfect crystal, or for one of the defect's own atoms from its reference", "rows": ["S1 -0.565 -1.343 0.096 -1.12 +0.15", "S2 0.566 1.344 -0.096 -1.11 +0.01", "Hf3 1.739 -0.784 -0.213 +2.44 -0.25", "Hf4 -1.681 -3.464 0.347 +2.55 -0.05", "Hf5 -1.747 1.992 0.225 +2.56 +0.05", "Hf6 -1.072 -1.084 -2.391 +2.58 +0.12", "Hf7 0.933 1.519 2.445 +2.58 +0.22", "O8 -0.608 3.692 -0.342 -1.29 -0.17", "O9 -2.660 -2.288 -1.363 -1.36 -0.01", "O10 2.077 3.124 1.318 -1.35 -0.07", "O11 2.553 0.318 1.471 -1.35 +0.19", "O12 0.809 -0.307 -2.271 -1.29 -0.14", "O13 -0.959 -2.865 2.369 -1.29 -0.15", "O14 2.481 2.996 -1.373 -1.35 -0.17", "O15 -2.272 0.509 -1.206 -1.34 -0.03", "O16 -0.854 2.494 2.151 -1.30 +0.10", "Hf17 1.306 4.494 -0.159 +2.65 +0.23", "O18 2.514 -2.300 -1.398 -1.33 +0.28", "O19 -2.692 -4.897 1.493 -1.34 +0.25"]}, "references": {"S_O(0)": "One S lies 0.70 Å from a 3-fold site of O, with 4 Hf at 2.37 to 3.05 Å and 8 O at 2.68 to 3.00 Å. The site of O that holds S is of kind 2 of 2, which has 3 Hf at 2.04 to 2.14 Å in the perfect crystal."}, "primitive_cell_Å": ["5.1136 0.0000 -0.0068", "0.0000 5.1816 0.0000", "-0.8647 0.0000 5.2237"], "supercell_matrix": [[-1, 2, -1], [1, 2, 1], [2, -1, -1]], "nearest_image_Å": 12.4}, "run_times": ["r²SCAN relaxation in VASP, with core levels and a triplet's single point, 2 runs (144 atoms): 564 to 1,145 s each on 16 vCPUs (AMD EPYC).", "r²SCAN relaxation of the perfect cell in VASP, with core levels and Bader charges (144 atoms): 341 s on 16 vCPUs (AMD EPYC).", "r²SCAN single point in VASP, and its Bader charges in critic2, 3 runs (144 atoms): 245 to 348 s each on 16 vCPUs (AMD EPYC).", "r²SCAN single points without a core hole and with each, in VASP, from a semilocal warm-up, 4 runs (144 atoms): 305 to 1,431 s each on 16 vCPUs (AMD EPYC, Intel Xeon).", "HSE06 single point without a core hole, in VASP, from a semilocal warm-up, 3 runs (144 atoms): 1,096 to 1,656 s each on 16 vCPUs (AMD EPYC, Intel Xeon).", "HSE06 single point with a core hole, in VASP, from a semilocal warm-up, 7 runs (144 atoms): 1,254 to 2,301 s each on 16 vCPUs (AMD EPYC, Intel Xeon).", "PBEsol single points without a core hole and with each, in VASP, from a semilocal warm-up, 4 runs (144 atoms): 185 to 715 s each on 16 vCPUs (AMD EPYC).", "PBEsol single point without a core hole, in VASP, from a semilocal warm-up (144 atoms): 222 s on 16 vCPUs (AMD EPYC)."]}